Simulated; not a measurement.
{"formula": "Ba8Pd2Pt3", "space_group": "C2/m", "property": "relaxed structure and formation energy", "method": {"name": "r²SCAN", "program": "our DFT code", "known_error": "On alloys and other crystals with few anions or none in our tests, it missed measured formation enthalpies by 0.05 eV per atom and volumes by 1.5% on average. Its competing phases and elements may have used any of our builds. Put on one zero, their energies agreed within 0.13 meV per atom in nine of ten, but about one magnetic run in fifty ended in another state."}, "notes": ["A learned potential took the relaxation's first steps, and DFT finished it. No distortion of lower symmetry was looked for, except any that an order of spins or orbitals brings, so the crystal may be unstable against one.", "The values with spin–orbit coupling rest on a further run, with no atom moved. All the others leave it out. In our tests on six compounds, our DFT code and VASP differed by 0.01 eV per atom on average in the coupling's effect on the formation energy.", "The hull is built from a list of measured and predicted phases of these elements, in the same method. Most of those were relaxed by a learned potential and then loosely by DFT, which in a few left the potential's cell as it was.", "In our tests the cohesive energies of 22 transition metals missed by 0.4 eV per atom on average, and a compound carries its elements' errors in proportion.", "The states at the Fermi level are averaged over about 0.1 eV.", "A label such as Ba1 counts that element's sites, in the structure's order.", "The formation energy is relative to bcc Ba, fcc Pd (ferromagnetic in r²SCAN, unlike the real metal; the moments lower that metal by about 10 meV per Pd atom) and fcc Pt.", "Our list of phases has no other structure of this formula, so none was compared."], "values": {"formation_energy_eV_per_atom": -0.64, "energy_above_hull_meV_per_atom": 42, "cohesive_energy_eV_per_atom": 3.84, "band_gap_eV": 0.0, "states_at_fermi_level_per_eV_per_atom": 0.4, "unenhanced_sommerfeld_coefficient_mJ_per_K2_per_mol_of_atoms": 0.94, "density_g_per_cm3": 5.96, "volume_Å3_per_atom": 40.65, "magnetic_order": "none", "formation_energy_with_spin_orbit_eV_per_atom": -0.602, "band_gap_with_spin_orbit_eV": 0.0, "states_at_fermi_level_with_spin_orbit_per_eV_per_atom": 0.4, "dimensions_of_bonding": 3, "is_polar": false, "nearest_neighbours_Å": {"Ba–Pt": 3.05, "Ba–Pd": 3.19}, "neighbours": {"Ba1": "3 Pt (1 at 3.05 and 2 at 3.17 Å) and 1 Pd at 3.32 Å", "Ba2": "2 Pt at 3.11 Å and 1 Pd at 3.20 Å", "Ba3": "2 Pt at 3.17 and 3.21 Å and 2 Pd at 3.19 and 3.23 Å", "Pd": "6 Ba at 3.19 to 3.32 Å [octahedron, angles 85 to 95°]", "Pt1": "6 Ba (2 at 3.05 and 4 at 3.17 Å) [octahedron]", "Pt2": "6 Ba (2 at 3.11, 2 at 3.17 and 2 at 3.21 Å) [octahedron, angles 86 to 94°]"}, "shortest_distances_of_other_pairs_Å": {"Pd–Pt": 3.84}, "lowest_mixture_of_other_formulas": [{"formula": "Ba2Pt", "space_group": "R-3m", "share_of_atoms": 0.692, "formation_energy_eV_per_atom": -0.723, "structure_is_from": "Alexandria"}, {"formula": "BaPd", "space_group": "P6_3/mmc", "share_of_atoms": 0.308, "formation_energy_eV_per_atom": -0.589, "structure_is_from": "the Materials Project"}], "energy_above_that_mixture_meV_per_atom": 42}, "structure": {"cell": {"a": 14.927, "b": 9.152, "c": 7.736, "beta": 89.93}, "sites": [["Ba", "4i", 0.1146, 0, 0.3263], ["Ba", "4i", 0.3871, 0, 0.6661], ["Ba", "8j", 0.1267, 0.2397, 0.8341], ["Pd", "4i", 0.257, 0, 0.9955], ["Pt", "2a", 0, 0, 0], ["Pt", "4h", 0, 0.2519, 0.5]], "relaxed_in": "r²SCAN", "before_relaxation": {"source": "a calculated one from the Alexandria database", "space_group": "C2/m", "cell": {"a": 14.952, "b": 9.249, "c": 7.827, "beta": 90.07}, "sites": [["Ba", "4i", 0.1165, 0, 0.3284], ["Ba", "4i", 0.3852, 0, 0.6642], ["Ba", "8j", 0.1256, 0.2407, 0.8349], ["Pd", "4i", 0.2566, 0, 0.9956], ["Pt", "2a", 0, 0, 0], ["Pt", "4h", 0, 0.2515, 0.5]]}}, "notes_on_the_results": {"notes": ["No lower state came from starting with parallel spins."]}, "run_times": {"relaxation_and_ground_state": ["The learned potential PET-MAD, first guess at the structure, which DFT may not use (13 atoms): 16 s on 4 vCPUs (AMD EPYC).", "Our DFT code, r²SCAN single point, 2 runs (13 atoms): 23 s (72 k-points, light settings) and 47 s (24 k-points, spin-polarised) on 4 vCPUs (AMD EPYC).", "Our DFT code, r²SCAN single point, 2 runs (13 atoms, 72 k-points, spin-polarised, light settings): 15 to 16 s each on 16 vCPUs (AMD EPYC).", "Our DFT code, r²SCAN relaxation, 2 runs (13 atoms): 19 s (192 k-points, 2 steps) and 23 s (80 k-points, 5 steps) on 16 vCPUs (AMD EPYC).", "Our DFT code, r²SCAN single point with band energies (13 atoms, 90 k-points, bands at 121 k-points): 25 s on 16 vCPUs (AMD EPYC).", "Our DFT code, r²SCAN single point with density of states (13 atoms, 50 k-points, 400-point k-mesh for the density of states): 21 s on 16 vCPUs (AMD EPYC).", "Our DFT code, r²SCAN+SOC single point with density of states (13 atoms, 50 k-points, 400-point k-mesh for the density of states): 79 s on 16 vCPUs (AMD EPYC).", "Together these used 59 vCPU-minutes."]}}